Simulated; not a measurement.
{"formula": "AlSb", "space_group": "P6_3mc", "property": "Seebeck coefficient against doping and temperature", "of": {"carriers": "holes"}, "method": {"name": "Boltzmann equation at a constant relaxation time, on r²SCAN's bands with spin–orbit coupling and without rVV10", "program": "The DFT code and BoltzTraP2 26.3.1", "known_error": "In our only tests with gaps over 1 eV in r²SCAN, on three oxides and TiCoSb, whose gaps reach 2.2 eV, it fell short of all 14 measured coefficients, typically by a third."}, "notes": ["BoltzTraP2 interpolated the bands from 390 k-points that symmetry leaves distinct, and misses further points near the edges by about 1 meV.", "Each mass is that of one parabolic band with as many holes and the same conductivity or Seebeck coefficient.", "The values without an axis are for grains of all orientations side by side.", "While one sign of carrier conducts, the coefficient depends on how the relaxation time changes with energy, and not on its length. The second set of values has scattering in proportion to the density of states, which in doped crystals missed measurements by more, nearly always falling short, and sometimes had the wrong sign.", "Doping only moves the Fermi level in the static crystal's bands, which is crude at 10²¹ per cm³. Phonon drag and polarons are left out, and whether the crystal can be so doped or so heated isn't calculated.", "The remaining notes are on the crystal's structure and ground state.", "The gap in r²SCAN+rVV10 is typically 20 to 30% too narrow, by our tests.", "With spin–orbit coupling a gap in r²SCAN+rVV10 is usually too narrow, so it needn't be nearer the real one than the gap without."], "caution": "Some of these results are doubtful; see the notes after them.", "structure": {"cell": {"a": 4.339, "c": 7.156}, "sites": [["Al", "2b", "1/3", "2/3", 0], ["Sb", "2b", "1/3", "2/3", 0.3736]], "relaxed_in": "r²SCAN+rVV10", "starting_structure": "a calculated one from the Materials Project"}, "values": {"net_doping_per_cm3": [1e+18, 1e+19, 1e+20, 1e+21], "seebeck_coefficient_microvolt_per_K": {"300 K": [358, 183, 86, null], "600 K": [494, 304, 150, 48], "900 K": [560, 376, 199, 72]}, "seebeck_coefficient_with_scattering_by_density_of_states_microvolt_per_K": {"300 K": [276, 103, 39, null], "600 K": [393, 206, 81, 13], "900 K": [469, 278, 121, 24]}, "seebeck_coefficient_by_axis_microvolt_per_K": {"a": {"300 K": [349, 173, 79, null], "600 K": [481, 291, 143, 48], "900 K": [549, 366, 193, 73]}, "c": {"300 K": [404, 227, 103, null], "600 K": [538, 344, 168, 48], "900 K": [590, 402, 213, 72]}}, "conductivity_over_relaxation_time_1e18_per_ohm_m_s": {"300 K": [0.075, 0.67, 5.1, null], "600 K": [0.058, 0.56, 5.0, 41], "900 K": [0.053, 0.52, 4.9, 40]}, "conductivity_over_relaxation_time_by_axis_1e18_per_ohm_m_s": {"a": {"300 K": [0.095, 0.82, 5.5, null], "600 K": [0.068, 0.65, 5.4, 42], "900 K": [0.058, 0.57, 5.1, 41]}, "c": {"300 K": [0.034, 0.35, 4.3, null], "600 K": [0.039, 0.4, 4.4, 39], "900 K": [0.042, 0.42, 4.3, 39]}}, "undoped_seebeck_coefficient_microvolt_per_K": {"900 K": -284}, "undoped_seebeck_coefficient_with_scattering_by_density_of_states_microvolt_per_K": {"900 K": 474}, "undoped_seebeck_coefficient_by_axis_microvolt_per_K": {"a": {"900 K": -319}, "c": {"900 K": -168}}, "undoped_conductivity_over_relaxation_time_1e18_per_ohm_m_s": {"900 K": 0.0083}, "undoped_conductivity_over_relaxation_time_by_axis_1e18_per_ohm_m_s": {"a": {"900 K": 0.0096}, "c": {"900 K": 0.0059}}, "undoped_carriers_of_each_sign_per_cm3": {"900 K": 6.2e+16}, "fermi_level_below_the_valence_band_top_eV": {"300 K": [-0.04, 0.03, 0.16, null], "600 K": [-0.15, -0.03, 0.13, 0.5], "900 K": [-0.3, -0.11, 0.1, 0.48]}, "conductivity_mass_in_electron_masses": {"300 K": [0.38, 0.42, 0.55, null], "600 K": [0.48, 0.5, 0.56, 0.69], "900 K": [0.54, 0.55, 0.58, 0.7]}, "seebeck_mass_in_electron_masses": {"300 K": [0.35, 0.38, 0.65, null], "600 K": [0.5, 0.52, 0.66, 0.81], "900 K": [0.61, 0.62, 0.68, 0.83]}, "highest_power_factor_over_relaxation_time_1e10_W_per_m_K2_s": {"300 K": 3.9, "600 K": 12, "900 K": 23}, "doping_at_that_power_factor_per_cm3": {"300 K": 1e+20, "600 K": 2e+20, "900 K": 3e+20}, "seebeck_coefficient_at_that_power_factor_microvolt_per_K": {"300 K": 72, "600 K": 108, "900 K": 124}, "with_a_coefficient_of_at_least_100_microvolt_per_K": {"highest_power_factor_over_relaxation_time_1e10_W_per_m_K2_s": {"300 K": 3.3}, "doping_at_that_power_factor_per_cm3": {"300 K": 6e+19}, "seebeck_coefficient_at_that_power_factor_microvolt_per_K": {"300 K": 100}}, "gap_of_these_bands_eV": 1.21}, "ground_state": {"method": "r²SCAN+rVV10", "program": "dft", "energy_above_hull_meV_per_atom": 7, "magnetic_order": "none"}, "notes_on_the_results": {"notes": ["The undoped crystal's own electrons and holes change the coefficient by 10 μV/K or more up to 10¹⁸ per cm³ at 900 K, and the second set's often at heavier doping and lower temperature too. Those values hang on the gap, and on giving electrons and holes the same relaxation time. r²SCAN usually makes a gap too narrow. HSE06 gives these bands a gap of 1.42 eV.", "The bands have a gap of 1.21 eV, against a gap of 1.43 eV without spin–orbit coupling.", "Within 0.3 eV of their top, the valence bands have maxima at Γ (one valley) and at Γ (one valley, 0.12 eV lower).", "The undoped values hang on the gap, and the coefficient above all on the assumption that electrons and holes have the same relaxation time. At 900 K the two sets disagree even in its sign, so the bands alone don't settle it. At 900 K they hold only for a perfect crystal, since a real one's defects can outnumber so few carriers. At 300 and 600 K the gap is too wide for the sums to give them.", "A null Seebeck coefficient at one doping is where the Fermi level would lie over 0.5 eV beyond the gap, which wasn't calculated.", "The highest power factor is sought among the dopings of 10¹⁷ to 10²¹ per cm³ that give the coefficient the carriers' own sign, and leave the Fermi level within 0.5 eV of the gap. At 300 K its coefficient is under 100 μV/K in size, so the carriers' own conduction of heat would leave a poor thermoelectric.", "The remaining notes are on the crystal's structure and ground state.", "The crystal lies 7 meV per atom above another structure of this formula, a measured one (COD 9008832) in space group F-43m."]}, "run_times": {"this_property": ["r²SCAN single point, 2 runs (4 atoms): 5 s (108 k-points) and 6 s (486 k-points) on 4 vCPUs (AMD EPYC).", "r²SCAN single point with band energies, 2 runs (4 atoms, 108 k-points): 5 s (bands at 23 k-points) and 8 s (bands at 64 k-points) on 4 vCPUs (AMD EPYC).", "r²SCAN+SOC single point with band energies, 2 runs (4 atoms, 108 k-points): 10 s (bands at 9 k-points) and 14 s (bands at 48 k-points) on 4 vCPUs (AMD EPYC).", "r²SCAN+SOC single point with band energies, 2 runs (4 atoms, 108 k-points): 10 s (bands at 149 k-points) and 12 s (bands at 216 k-points) on 16 vCPUs (AMD EPYC).", "BoltzTraP2, band interpolation and Boltzmann transport (4 atoms, 12 bands, 390 irreducible k-points): 44 s on 4 vCPUs (AMD EPYC).", "BoltzTraP2, band interpolation and search for valleys (4 atoms, 12 bands, 390 irreducible k-points): 36 s on 4 vCPUs (AMD EPYC).", "Together these used 14 vCPU-minutes."]}}